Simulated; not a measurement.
{"formula": "MnRhGa", "space_group": "P6_3/mmc", "property": "plasma frequency and Fermi velocity", "method": {"name": "r²SCAN", "program": "The DFT code and BoltzTraP2 26.3.1", "known_error": "In our tests on 28 metals, its plasma frequencies missed the measured ones by 13% in the median and were mostly too high, most of all in the magnets Fe and FeSn, at 1.7 and 2.6 times the measured."}, "notes": ["BoltzTraP2 interpolated the bands from 432 irreducible k-points. The sums over the Fermi surface are at 300 K, without spin–orbit coupling. The plasma frequency is Drude's, unscreened. All electrons are taken to have one mean free path λ, which isn't calculated. Correlations that make electrons heavier are left out.", "These are the figures of the magnetic order that is given, and can change much with that order.", "The remaining notes are on the crystal's structure and ground state.", "r²SCAN can give a metal moments that are too large, or that the real one lacks, and can choose the wrong order.", "r²SCAN's large moments on Mn made several metals' volumes over 5% too large in our tests."], "caution": "The crystal's structure or ground state is in some doubt; see the notes after the results.", "values": {"plasma_frequency_eV": 4.88, "rms_fermi_velocity_1e5_m_per_s": 5.85, "resistivity_times_mean_free_path_1e-16_ohm_m2": 12.6, "lowest_plasma_frequency_eV": 3.86, "highest_plasma_frequency_eV": 5.32, "resistivity_times_mean_free_path_along_best_axis_1e-16_ohm_m2": 10.7, "resistivity_times_mean_free_path_along_worst_axis_1e-16_ohm_m2": 19.2, "spin_polarisation_of_current_percent": -7}, "structure": {"cell": {"a": 4.286, "c": 5.347}, "sites": [["Mn", "2a", 0, 0, 0], ["Rh", "2c", "1/3", "2/3", 0.25], ["Ga", "2d", "1/3", "2/3", 0.75]], "relaxed_in": "r²SCAN", "starting_structure": "a calculated one from the Alexandria database"}, "ground_state": {"method": "r²SCAN", "program": "dft", "energy_above_hull_meV_per_atom": 8, "magnetic_order": "ferromagnetic", "kind_of_order_is_decided_in_this_method": false}, "notes_on_the_results": {"notes": ["The plasma frequency is 5.32 eV in the ab plane and 3.86 along c, with a root mean square of 4.88.", "The resistivity times λ is 10.7 × 10⁻¹⁶ Ω m² in the ab plane and 19.2 along c, with a harmonic mean of 12.6.", "The mean plasma frequency is 3.33 eV for the majority spin and 3.57 eV for the minority spin, which add in squares. In these sums the two spins have 0.20 and 0.18 states per eV and atom, with root-mean-square velocities of 5.54 and 6.18 × 10⁵ m/s. With one relaxation time, the current's spin polarisation is 7%, in favour of the minority spin.", "The remaining notes are on the crystal's structure and ground state.", "The magnetic order is undecided, since the lowest states are too close to rank with confidence."]}, "run_times": {"this_property": ["r²SCAN single point with band energies (6 atoms, 1,440 k-points, bands at 80 k-points, spin-polarised): 23 s on 4 vCPUs (AMD EPYC).", "r²SCAN single point with band energies, 4 runs (6 atoms, 1,440 k-points, spin-polarised): from 14 s to 20 s (both of those: bands at 320 k-points) on 16 vCPUs (AMD EPYC), summing to 68 s.", "BoltzTraP2, band interpolation and Boltzmann transport, 3 runs (6 atoms): from 12 s (10 bands, 80 irreducible k-points) to 18 s (11 bands, 432 irreducible k-points) on 4 vCPUs (AMD EPYC), summing to 43 s.", "Together these used 23 vCPU-minutes."]}}